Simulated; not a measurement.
{"formula": "K2NiWO2(PO4)2", "space_group": "P4_12_12", "property": "refractive index and optical absorption", "method": {"name": "r²SCAN+U by independent particles, moved to HSE06's gap, without excitons, local fields, phonons or spin–orbit coupling", "program": "dft", "known_error": "We have no test on magnets, and in our tests on 54 other crystals with direct gaps over 1.2 eV, it missed the refractive index measured below the gap by 3% on average."}, "notes": ["In a magnet one shift for all transitions is crude, and those within an ion's own shell, which colour many such crystals, are missing. If p, d or f levels of W form a band edge, spin–orbit coupling mixes them, which can brighten a weak or forbidden transition, though not one that parity forbids.", "Spin–orbit coupling, which is left out, narrows the band gap by an estimated 0.09 eV, and may move the onsets by as much.", "The onsets share the error of HSE06's gap. In our tests on 44 magnetic insulators of 3d metals, HSE06 missed the measured gap, mostly an edge of absorption, by 0.7 eV on average, and was usually too wide.", "Coordinates of k are in the reciprocal axes of the conventional cell.", "The remaining notes are on the crystal's structure and ground state.", "In our tests on oxides of divalent Mn or Ni, the gap in r²SCAN with a U was mostly too narrow, by up to 1.8 eV.", "r²SCAN+U can choose the wrong magnetic order, or give one to a crystal that really has none."], "caution": "The crystal's structure or ground state is in some doubt; see the notes after the results.", "values": {"refractive_index_at_long_wavelengths": 1.75, "electronic_permittivity": 3.07, "refractive_index_at_589_nm": 1.79, "refractive_index_at_589_nm_by_polarisation": {"across c": 1.77, "along c": 1.82}, "birefringence_at_long_wavelengths": 0.042, "birefringence_at_589_nm": 0.048, "abbe_number": 30, "onset_of_direct_absorption_at_1_per_μm_eV": 4.42, "onset_above_band_gap_eV": 0.06, "onset_of_direct_absorption_at_10_per_μm_eV": 4.82, "direct_absorption_at_589_nm_per_μm": 0, "efficiency_of_an_ideal_solar_cell_0.5_μm_thick_by_direct_absorption_percent": 0.0}, "structure": {"cell": {"a": 9.177, "c": 10.706}, "sites": [["K", "8b", -0.0016, 0.2854, 0.2123], ["Ni", "4a", 0.8632, 0.8632, 0], ["W", "4a", 0.3906, 0.3906, 0], ["P", "8b", 0.1699, 0.6782, 0.0027], ["O", "8b", 0.0082, 0.0442, 0.6319], ["O", "8b", 0.0067, 0.6834, 0.9834], ["O", "8b", 0.0161, 0.2811, 0.778], ["O", "8b", 0.2189, 0.7623, 0.1212], ["O", "8b", 0.2393, 0.2466, 0.6413]], "relaxed_in": "r²SCAN+U (U = 2.4 eV on Ni and 3 eV on W)", "starting_structure": "a measured one from the Crystallography Open Database"}, "ground_state": {"method": "r²SCAN+U", "program": "dft", "energy_above_hull_meV_per_atom": 0, "magnetic_order": "ferromagnetic", "kind_of_order_is_decided_in_this_method": false}, "notes_on_the_results": {"notes": ["Every transition is moved up by 0.82 eV, which makes the least direct gap 4.41 eV, as in HSE06. The band gap in HSE06 is 4.37 eV, and without phonons nothing is absorbed between the two.", "The transition across r²SCAN+U's least direct gap, at a point near k = (0.17, 0.17, 0), is weak: its Kane energy 2|p|²/m is 0.01 eV, as a mean over polarisations (0.00 across c and 0.03 along c). The first transition at that point whose mean Kane energy is 1 eV or more lies 0.70 eV higher.", "The polarisations' onsets lie close together: their spread, from where one reaches 1 per μm to where all do, is 0.03 eV.", "Up to 11 eV, the mean ε₂, smoothed by 0.1 eV, has peaks of 2.4 at 5.6 eV and 2.6 at 6.5 eV.", "The remaining notes are on the crystal's structure and ground state.", "The magnetic order is undecided, since the lowest states are too close to rank with confidence."]}, "run_times": {"this_property": ["HSE06 single point with band energies (64 atoms, 8 k-points, bands at 4 k-points, spin-polarised): 2.6 min on 32 vCPUs (AMD EPYC).", "r²SCAN+U single point with independent-particle optics (64 atoms, 54 k-points, 475 bands, k·p interpolation between the k-points, spin-polarised): 4.8 min on 16 vCPUs (AMD EPYC).", "r²SCAN+U single point with independent-particle optics (64 atoms, 54 k-points, 1 k-point for the optics, 150 empty bands, spin-polarised): 5.7 min on 16 vCPUs (AMD EPYC).", "Together these used 4.2 vCPU-hours."]}}